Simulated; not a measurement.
{"formula": "MoMnB3", "space_group": "Cmcm", "property": "optical response and colour of a metal", "method": {"name": "r²SCAN", "program": "dft", "known_error": "In our tests on 21 metals, its reflectance near 633 nm missed the measured one by 4 percentage points in the median, but by 19 to 28 in copper, TiN and AuAl₂, and in an earlier test by 38 in VN."}, "notes": ["The spectrum is that of independent particles, without local fields or spin–orbit coupling. The free electrons' damping isn't calculated, but taken as 0.1 eV. The transitions between bands are smeared by 0.1 eV, and their lifetimes, which would smooth peaks and dips, are left out.", "A reflectance is a flat surface's at normal incidence, and the colour is that of its mirror reflection in daylight. They and ε are means over polarisations. The film is free-standing and has that mean ε, and the sunlight is AM1.5G. The sphere is far smaller than the wavelength, and a value for a range is a mean over photon energy.", "These are the figures of the magnetic order that is given, and can change much with that order. The plasma energy and colour can be far off if the moments are false.", "The lowest plasmon is taken as the first energy at which ε₁ rises through zero with an ε₂ under 2, or under 5 if that zero is sharp.", "The remaining notes are on the crystal's structure and ground state.", "r²SCAN can give a metal moments that are too large, or that the real one lacks, and can choose the wrong order."], "values": {"unscreened_plasma_energy_of_free_electrons_eV": 4.89, "least_unscreened_plasma_energy_over_polarisations_eV": 3.54, "polarisation_of_plasmon_and_onset": "along c", "lowest_plasmon_eV": null, "interband_onset_eV": null, "reflectance_percent": {"450 nm": 58, "550 nm": 57, "633 nm": 59, "650 nm": 61}, "permittivity_at_633_nm": {"ε1": -3.7, "ε2": 23}, "interband_ε2": {"0.5 eV": 65, "0.75 eV": 48, "1 eV": 46, "1.25 eV": 40, "1.5 eV": 37, "2 eV": 22, "3 eV": 14, "5 eV": 10}, "plasmonic_quality_−ε1/ε2_at_633_nm": 0.16, "colour_CIELAB": {"L*": 81, "a*": 0, "b*": 0, "C*": 0}, "sunlight_absorbed_by_an_opaque_piece_percent": 37, "daylight_through_a_10_nm_film_percent": 19, "width_of_hyperbolic_range_eV": 0.0, "absorption_of_a_small_sphere_in_water_um2_per_um3": {"400 to 700 nm": 14, "700 to 1350 nm": 3.9}, "mean_interband_ε2_from_800_to_2500_nm": 45}, "structure": {"cell": {"a": 3.117, "b": 18.247, "c": 3.021}, "sites": [["Mo", "4c", 0, 0.0733, 0.25], ["Mn", "4c", 0, 0.7953, 0.25], ["B", "4c", 0, 0.3753, 0.25], ["B", "4c", 0, 0.4752, 0.25], ["B", "4c", 0, 0.6775, 0.25]], "relaxed_in": "r²SCAN", "starting_structure": "a calculated one from the Alexandria database"}, "ground_state": {"method": "r²SCAN", "program": "dft", "energy_above_hull_meV_per_atom": 63, "magnetic_order": "ferromagnetic"}, "notes_on_the_results": {"notes": ["The free electrons' plasma energy is 4.89 eV (5.3 along a, 3.5 along b and 5.6 along c). The plasmon is given for light polarised along c, where the crystal conducts best. That polarisation's ε₁ first rises through zero at 3.60 eV, but with an ε₂ of 9.5 that is too damped to count as a plasmon. That polarisation has no plasmon up to 24 eV.", "For light polarised along c, the ε₂ of the transitions between bands is already over 1 at 0.3 eV, the lowest energy that is looked at, so no onset is given.", "At 633 nm, depending on the polarisation, it reflects 57% along a, 63% along b and 57% along c, a contrast of 6 points.", "The absorption of a small sphere of it in water has no strong, clear peak between 0.5 and 5 eV, but rises to 41 μm² per μm³ by 5 eV. The sphere's plasmon needs ε₁ near −3.5 and a small ε₂.", "From 6.33 eV to 8 eV, the highest that is looked at, ε₁ is negative for one polarisation and positive for another, and that is the widest of several such stretches. But to count as hyperbolic it has to be larger in size than ε₂ in both, and no such range is 0.05 eV wide. Within that stretch it comes nearest at 7.34 eV, where ε is −1.2 + 7.8i along a, 1.1 + 7.4i along b and 0.40 + 8.8i along c."]}, "run_times": {"this_property": ["r²SCAN single point with independent-particle optics (10 atoms, 1,056 k-points, 528-point k-mesh for the optics, 94 bands, k·p interpolation between the k-points, spin-polarised): 51 s on 16 vCPUs (AMD EPYC)."]}}